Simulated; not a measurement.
{"formula": "RbCe2AgSe4", "space_group": "Cmcm", "property": "Bader charges", "method": {"name": "r²SCAN+rVV10, with Bader's analysis of the density", "program": "our DFT code", "known_error": "In our tests on over 100 crystals, our DFT code's and VASP's mean charges of an element differed by 0.01 e in the median, and by about 0.3 e at most, in perchlorates, where our DFT code's match a calculation with all the electrons."}, "notes": ["Sites are numbered by element in the order of the structure's list, and are given only where an element's atoms differ by 0.05 e or more.", "A Bader charge is not an oxidation state: in a salt it's usually smaller, and in an alloy it also counts how the atoms share the space.", "Our own script averages the atoms' charges, and gives any maximum of the density on a bond between two like atoms of a non-metal or metalloid to those atoms.", "The remaining notes are on the crystal's structure and ground state.", "r²SCAN leaves the 4f electron of trivalent Ce at the Fermi level, which can make an insulator a metal. A partly filled 4f shell has several states in r²SCAN, and a calculation can end in one that is up to 0.1 eV per atom above the lowest.", "Beside the open 4f shell of trivalent Ce, Eu or Yb, the gap in r²SCAN+rVV10 usually opens at the 4f levels, and was 4 to 8 times too narrow in our tests on five oxides.", "r²SCAN+rVV10 can choose the wrong magnetic order, or give one to a crystal that really has none."], "caution": "The crystal's structure or ground state is in some doubt; see the notes after the results.", "structure": {"cell": {"a": 4.349, "b": 14.51, "c": 14.949}, "sites": [["Rb", "4c", 0, 0.116, 0.25], ["Ag", "4c", 0, 0.8409, 0.25], ["Ce", "8f", 0, 0.3676, 0.0645], ["Se", "4a", 0, 0, 0], ["Se", "4c", 0, 0.4417, 0.25], ["Se", "8f", 0, 0.2647, 0.6067]], "relaxed_in": "r²SCAN+rVV10", "starting_structure": "a calculated one from the Alexandria database"}, "values": {"mean_charges_e": {"Rb": 0.81, "Ag": 0.17, "Ce": 1.8, "Se": -1.15}, "charges_of_unlike_sites_e": {"Se1": -1.29, "Se2": -1.01, "Se3": -1.14}, "mean_basin_volumes_Å3": {"Rb": 27.4, "Ag": 21.4, "Ce": 21.5, "Se": 36.0}}, "ground_state": {"method": "r²SCAN+rVV10", "program": "our DFT code", "energy_above_hull_meV_per_atom": 0, "magnetic_order": "antiferromagnetic", "kind_of_order_is_decided_in_this_method": false}, "notes_on_the_results": {"notes": ["The remaining notes are on the crystal's structure and ground state.", "The magnetic order is undecided, since the lowest states are too close to rank with confidence.", "The gap depends on the order: in r²SCAN+rVV10 and on the same k-points, another state, with a net moment of 1.0 μB per formula unit, has a gap that is 0.12 eV narrower."]}, "run_times": {"this_property": ["Our DFT code, r²SCAN+rVV10 single point with Bader charges (16 atoms, 80 k-points, spin-polarised): 1.7 min on 16 vCPUs (AMD EPYC)."]}}